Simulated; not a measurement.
{"series": "Ions by the loss of NiPr2 from B(NiPr2)X2, in the gas", "what_changes": "the ligand X", "about": "These values are gathered from the members' own records, and the series may have further members that aren't given here. A pair of members is compared in the methods that have both. The methods disagree on it if two put it in opposite orders, each by more than any stated margin, and it's otherwise too close to tell if one is within that margin. Signs are counted likewise. A percentage is null where the mean size is within the margin. Agreement between methods doesn't show that they're right.", "quantities": [{"quantity": "the threshold at 0 K of dissociative attachment, with the electron on what is lost, in eV", "methods_and_checks": ["A threshold is the least energy that an electron has to bring for the parts at rest, with no barrier or resonance calculated, and a negative one means that the step gives out energy. Single points in PySCF, in a triple-zeta basis with diffuse functions (quadruple zeta for CCSD(T)), on ωB97X-D3(BJ) structures, with a shared spin–orbit shift and, unless the value is vertical, zero-point energy. A member may never have been made. Each ion has the lowest form that any start reached. Other isomers weren't searched for, and may lie lower. Thresholds of attachment aren't checked against measurements."], "members": [{"member": "e⁻ + BH2(NiPr2) → BH2 + NiPr2⁻ (X = H)", "ωB97M-V": 4.89, "PBE0-D3(BJ)": 4.8, "r²SCAN-D4": 4.57, "B2GP-PLYP-D3(BJ)": 4.78, "CCSD(T)": 4.77}, {"member": "e⁻ + BMe2(NiPr2) → BMe2 + NiPr2⁻ (X = Me)", "ωB97M-V": 4.42, "PBE0-D3(BJ)": 4.27, "r²SCAN-D4": 4.02, "B2GP-PLYP-D3(BJ)": 4.32}, {"member": "e⁻ + BCl2(NiPr2) → BCl2 + NiPr2⁻ (X = Cl)", "ωB97M-V": 4.56, "PBE0-D3(BJ)": 4.41, "r²SCAN-D4": 4.13, "B2GP-PLYP-D3(BJ)": 4.47}], "agreement": {"margin": 0.05, "all methods": {"on_each_member's_sign": {"agree": 3, "disagree": 0}, "on_each_pair's_order": {"agree": 3, "disagree": 0}}, "PBE0-D3(BJ) against ωB97M-V": {"on_each_member's_sign": {"agree": 3, "disagree": 0}, "on_each_pair's_order": {"agree": 3, "disagree": 0}, "mean_difference": -0.13, "mean_absolute_difference_as_percent_of_the_mean_size": 2.8, "mean_absolute_difference_in_changes_between_members_as_percent_of_their_mean_size": 12.8}, "r²SCAN-D4 against ωB97M-V": {"on_each_member's_sign": {"agree": 3, "disagree": 0}, "on_each_pair's_order": {"agree": 3, "disagree": 0}, "mean_difference": -0.383, "mean_absolute_difference_as_percent_of_the_mean_size": 8.3, "mean_absolute_difference_in_changes_between_members_as_percent_of_their_mean_size": 23.4}, "B2GP-PLYP-D3(BJ) against ωB97M-V": {"on_each_member's_sign": {"agree": 3, "disagree": 0}, "on_each_pair's_order": {"agree": 3, "disagree": 0}, "mean_difference": -0.1, "mean_absolute_difference_as_percent_of_the_mean_size": 2.2, "mean_absolute_difference_in_changes_between_members_as_percent_of_their_mean_size": 4.3}}}, {"quantity": "the threshold at 0 K of dissociative ionisation, in eV", "methods_and_checks": ["A threshold is the least energy that an electron has to bring for the parts at rest, with no barrier or resonance calculated, and a negative one means that the step gives out energy. Single points in PySCF, in a triple-zeta basis with diffuse functions (quadruple zeta for CCSD(T)), on ωB97X-D3(BJ) structures, with a shared spin–orbit shift and, unless the value is vertical, zero-point energy. A member may never have been made. Each ion has the lowest form that any start reached. Other isomers weren't searched for, and may lie lower. The check that follows covers only the members that are marked as within it. On 16 measured thresholds of dissociative ionisation (of halomethanes, three hydrides and three carbonyls), ωB97M-V is off by a mean of 0.25 eV (2.1%), which passes the limit of 3% that was set beforehand, as do its trends."], "members": [{"member": "e⁻ + BH2(NiPr2) → BH2⁺ + NiPr2 + 2 e⁻ (X = H)", "ωB97M-V": 13.79, "PBE0-D3(BJ)": 13.86, "r²SCAN-D4": 13.77, "B2GP-PLYP-D3(BJ)": 13.72, "CCSD(T)": 13.8}, {"member": "e⁻ + BMe2(NiPr2) → BMe2⁺ + NiPr2 + 2 e⁻ (X = Me)", "ωB97M-V": 11.03, "PBE0-D3(BJ)": 10.98, "r²SCAN-D4": 10.79, "B2GP-PLYP-D3(BJ)": 11.05}, {"member": "e⁻ + BCl2(NiPr2) → BCl2⁺ + NiPr2 + 2 e⁻ (X = Cl)", "ωB97M-V": 12.5, "PBE0-D3(BJ)": 12.48, "r²SCAN-D4": 12.26, "B2GP-PLYP-D3(BJ)": 12.51}], "agreement": {"margin": 0.05, "all methods": {"on_each_member's_sign": {"agree": 3, "disagree": 0}, "on_each_pair's_order": {"agree": 3, "disagree": 0}}, "PBE0-D3(BJ) against ωB97M-V": {"on_each_member's_sign": {"agree": 3, "disagree": 0}, "on_each_pair's_order": {"agree": 3, "disagree": 0}, "mean_difference": 0.0, "mean_absolute_difference_as_percent_of_the_mean_size": 0.4, "mean_absolute_difference_in_changes_between_members_as_percent_of_their_mean_size": 4.3}, "r²SCAN-D4 against ωB97M-V": {"on_each_member's_sign": {"agree": 3, "disagree": 0}, "on_each_pair's_order": {"agree": 3, "disagree": 0}, "mean_difference": -0.167, "mean_absolute_difference_as_percent_of_the_mean_size": 1.3, "mean_absolute_difference_in_changes_between_members_as_percent_of_their_mean_size": 8.0}, "B2GP-PLYP-D3(BJ) against ωB97M-V": {"on_each_member's_sign": {"agree": 3, "disagree": 0}, "on_each_pair's_order": {"agree": 3, "disagree": 0}, "mean_difference": -0.0133, "mean_absolute_difference_as_percent_of_the_mean_size": 0.3, "mean_absolute_difference_in_changes_between_members_as_percent_of_their_mean_size": 3.3}}}, {"quantity": "the threshold at 0 K of dissociative attachment, with the electron on what remains, in eV", "methods_and_checks": ["A threshold is the least energy that an electron has to bring for the parts at rest, with no barrier or resonance calculated, and a negative one means that the step gives out energy. Single points in PySCF, in a triple-zeta basis with diffuse functions (quadruple zeta for CCSD(T)), on ωB97X-D3(BJ) structures, with a shared spin–orbit shift and, unless the value is vertical, zero-point energy. A member may never have been made. Each ion has the lowest form that any start reached. Other isomers weren't searched for, and may lie lower. Thresholds of attachment aren't checked against measurements."], "members": [{"member": "e⁻ + BH2(NiPr2) → BH2⁻ + NiPr2 (X = H)", "note": "The singlet of BH2⁻ lies too close to its triplet to be sure of its spin.", "ωB97M-V": 5.36, "PBE0-D3(BJ)": 5.03, "r²SCAN-D4": 4.74, "B2GP-PLYP-D3(BJ)": 5.37, "CCSD(T)": 5.33}, {"member": "e⁻ + BMe2(NiPr2) → BMe2⁻ + NiPr2 (X = Me)", "ωB97M-V": 5.1, "PBE0-D3(BJ)": 5.02, "r²SCAN-D4": 4.83, "B2GP-PLYP-D3(BJ)": 5.1}, {"member": "e⁻ + BCl2(NiPr2) → BCl2⁻ + NiPr2 (X = Cl)", "ωB97M-V": 3.87, "PBE0-D3(BJ)": 3.88, "r²SCAN-D4": 3.7, "B2GP-PLYP-D3(BJ)": 3.98}], "agreement": {"margin": 0.05, "all methods": {"on_each_member's_sign": {"agree": 3, "disagree": 0}, "on_each_pair's_order": {"agree": 2, "disagree": 1}}, "PBE0-D3(BJ) against ωB97M-V": {"on_each_member's_sign": {"agree": 3, "disagree": 0}, "on_each_pair's_order": {"agree": 2, "disagree": 0, "too_close_to_tell": 1}, "mean_difference": -0.133, "mean_absolute_difference_as_percent_of_the_mean_size": 2.9, "mean_absolute_difference_in_changes_between_members_as_percent_of_their_mean_size": 22.8}, "r²SCAN-D4 against ωB97M-V": {"on_each_member's_sign": {"agree": 3, "disagree": 0}, "on_each_pair's_order": {"agree": 2, "disagree": 1}, "mean_difference": -0.353, "mean_absolute_difference_as_percent_of_the_mean_size": 7.4, "mean_absolute_difference_in_changes_between_members_as_percent_of_their_mean_size": 30.2}, "B2GP-PLYP-D3(BJ) against ωB97M-V": {"on_each_member's_sign": {"agree": 3, "disagree": 0}, "on_each_pair's_order": {"agree": 3, "disagree": 0}, "mean_difference": 0.04, "mean_absolute_difference_as_percent_of_the_mean_size": 0.8, "mean_absolute_difference_in_changes_between_members_as_percent_of_their_mean_size": 7.4}}}]}